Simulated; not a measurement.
{"formula": "CaHfBi2", "space_group": "R-3m", "property": "band gap", "method": {"name": "HSE06, without phonons or spin–orbit coupling, but for the values that name the coupling", "program": "dft", "known_error": "In our tests HSE06 closed several narrow gaps, of up to 0.3 eV, and an optical one of 0.75 eV. A zero can also be false where the real crystal has a lower symmetry."}, "structure": {"cell": {"a": 4.277, "c": 22.177}, "sites": [["Ca", "3a", 0, 0, 0], ["Hf", "3b", 0, 0, 0.5], ["Bi", "6c", 0, 0, 0.2426]], "relaxed_in": "r²SCAN+rVV10", "starting_structure": "a calculated one from the Alexandria database"}, "values": {"band_gap_eV": 0.0, "band_gap_with_spin_orbit_eV": 0.0}, "ground_state": {"method": "r²SCAN+rVV10", "program": "dft", "energy_above_hull_meV_per_atom": 0, "band_gap_eV": 0.0, "band_gap_with_spin_orbit_eV": 0.0, "magnetic_order": "none"}, "notes_on_the_results": {"notes": ["When HSE06 is made self-consistent with spin–orbit coupling, there is still no gap.", "The remaining notes are on the crystal's structure and ground state.", "Spin–orbit coupling takes the ground state's density of states at the Fermi level from 0.19 to 0.23 per eV per atom."]}, "run_times": {"this_property": ["HSE06 single point with band energies (4 atoms, 196 k-points, bands at 2 k-points): 25 s on 16 vCPUs (AMD EPYC).", "r²SCAN+SOC single point with band energies (4 atoms, 256 k-points, with a search for the band edges over many further k-points): 7 s on 16 vCPUs (AMD EPYC).", "HSE06+SOC single point with band energies (4 atoms, 196 k-points, bands at 2 k-points): 2.9 min on 16 vCPUs (AMD EPYC).", "r²SCAN single point, 2 runs (4 atoms): 5 s (81 k-points) and 21 s (2,048 k-points) on 4 vCPUs (AMD EPYC).", "r²SCAN single point with band energies (4 atoms, 400 k-points, bands at 229 k-points): 13 s on 4 vCPUs (AMD EPYC).", "Together these used 57 vCPU-minutes."]}}